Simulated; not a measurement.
{"series": "Guests as interstitials at the coincidence interface of Si-terminated CoSi2(111) with bcc Ta(110)", "what_changes": "the guest", "about": "These values are gathered from the members' own records, and the series may have further members that aren't given here. A pair of members is compared in the methods that have both. The methods disagree on it if two put it in opposite orders, each by more than any stated margin, and it's otherwise too close to tell if one is within that margin. Signs are counted likewise. A percentage is null where the mean size is within the margin. Agreement between methods doesn't show that they're right.", "quantities": [{"quantity": "segregation energy, in eV: the guest's lowest form at the interface less its lowest in the bulk, so negative where it's bound", "methods_and_checks": [{"for": ["H as an interstitial", "B as an interstitial", "C as an interstitial", "O as an interstitial"], "about": "r²SCAN relaxations, from a learned potential's search, with the other methods as single points on those structures, scaled to their own lattices. They're at 0 K, with one guest in a small periodic cell. A guest is kept to its named sort of site, in the bulk too, though it may prefer another. In our tests on 6 cases at interfaces, twice the area moved the lowest segregation energy by 0.04 eV on average (8% of the mean size, and at most 0.11 eV), and the change in the work of separation by 0.07 eV on average (8% of the mean size, and at most 0.18 eV). Harder searches on other potentials found a form over 0.05 eV lower, in the bulk or at the interface, in none of 20 random cases, and on the faces in 4 of 20. None of those tests had a compound wire or SiO2. An added guest in a conducting compound has many forms. Too few measurements could be compared to pass or fail our segregation energies at interfaces. Against the only one, a loosely measured enthalpy at Al's interface with Al₂O₃, r²SCAN bound the guest too weakly, by 57% of the measured size."}, {"for": ["N as an interstitial", "F as an interstitial"], "about": "r²SCAN relaxations, from a learned potential's search, with the other methods as single points on those structures, scaled to their own lattices. They're at 0 K, with one guest in a small periodic cell. A guest is kept to its named sort of site, in the bulk too, though it may prefer another. In our tests on 6 cases at interfaces, twice the area moved the lowest segregation energy by 0.04 eV on average (8% of the mean size, and at most 0.11 eV), and the change in the work of separation by 0.07 eV on average (8% of the mean size, and at most 0.18 eV). Harder searches on other potentials found a form over 0.05 eV lower, in the bulk or at the interface, in none of 20 random cases, and on the faces in 4 of 20. None of those tests had a compound wire or SiO2. An added guest in a conducting compound has many forms. The perfect crystal's energy, from which a segregation energy counts, is corrected to a cell of 324 sites, by r²SCAN's change there, in every method. Too few measurements could be compared to pass or fail our segregation energies at interfaces. Against the only one, a loosely measured enthalpy at Al's interface with Al₂O₃, r²SCAN bound the guest too weakly, by 57% of the measured size."}], "members": [{"member": "H as an interstitial", "note": "In its lowest form at the interface the guest has slipped into or just under the first layer of the Ta, and deeper places there may be lower still.", "r²SCAN": -1.28, "PBEsol": -1.14, "RPBE": -1.15}, {"member": "B as an interstitial", "note": "In a form that counts in the perfect crystal, the pushed Co atom lies 4.7 Å from the guest. So they're nearly two separate defects, which in our tests of CoSi2 gained nothing by parting further. ", "r²SCAN": -0.85, "PBEsol": -0.83, "RPBE": -0.93}, {"member": "C as an interstitial", "note": "In a form that counts in the perfect crystal, the pushed Co atom lies 4.7 Å from the guest. So they're nearly two separate defects, which in our tests of CoSi2 gained nothing by parting further.", "r²SCAN": -3.02, "PBEsol": -2.87, "RPBE": -2.96}, {"member": "N as an interstitial", "r²SCAN": -3.53, "PBEsol": -3.42, "RPBE": -3.38}, {"member": "O as an interstitial", "r²SCAN": -2.86, "PBEsol": -2.86, "RPBE": -2.59}, {"member": "F as an interstitial", "r²SCAN": -1.15, "PBEsol": -0.97, "RPBE": -0.83}], "agreement": {"margin": 0.05, "all methods": {"on_each_member's_sign": {"agree": 6, "disagree": 0}, "on_each_pair's_order": {"agree": 13, "disagree": 1, "too_close_to_tell": 1}}, "PBEsol against r²SCAN": {"on_each_member's_sign": {"agree": 6, "disagree": 0}, "on_each_pair's_order": {"agree": 14, "disagree": 0, "too_close_to_tell": 1}, "mean_difference": 0.1, "mean_absolute_difference_as_percent_of_the_mean_size": 4.7, "mean_absolute_difference_in_changes_between_members_as_percent_of_their_mean_size": 6.4}, "RPBE against r²SCAN": {"on_each_member's_sign": {"agree": 6, "disagree": 0}, "on_each_pair's_order": {"agree": 14, "disagree": 1}, "mean_difference": 0.142, "mean_absolute_difference_as_percent_of_the_mean_size": 8.0, "mean_absolute_difference_in_changes_between_members_as_percent_of_their_mean_size": 12.9}}}, {"quantity": "change in the ideal work of separation, in eV for each guest, when the interface is parted into two free faces, with the guest on the face of the wire", "methods_and_checks": ["r²SCAN relaxations, from a learned potential's search, with the other methods as single points on those structures, scaled to their own lattices. They're at 0 K, with one guest in a small periodic cell. A guest is kept to its named sort of site, in the bulk too, though it may prefer another. In our tests on 6 cases at interfaces, twice the area moved the lowest segregation energy by 0.04 eV on average (8% of the mean size, and at most 0.11 eV), and the change in the work of separation by 0.07 eV on average (8% of the mean size, and at most 0.18 eV). Harder searches on other potentials found a form over 0.05 eV lower, in the bulk or at the interface, in none of 20 random cases, and on the faces in 4 of 20. None of those tests had a compound wire or SiO2. An added guest in a conducting compound has many forms. This sort missed its lab check, of the sign of a guest's effect on adhesion. With the guest in the lowest form that counted on either face, r²SCAN (in some cases r²SCAN+rVV10) had the right sign in 12 of 13 cases where it lowers a measured adhesion, and in 6 of 11 where it raises one (3 of 11 before we found values on oxides' faces unsound, and stopped counting them). With the guest kept on the wire's face those were 9 of 13 and 9 of 11. Most of the measurements are loose, and a bare face can be far more reactive than a real one."], "members": [{"member": "H as an interstitial", "note": "In its lowest form at the interface the guest has slipped into or just under the first layer of the Ta, and deeper places there may be lower still. The clean CoSi2 parts more easily within itself, so this isn't where the joint would break, and its own atoms may also gain by staying on the other face.", "r²SCAN": -0.17, "PBEsol": -0.14, "RPBE": -0.13}, {"member": "B as an interstitial", "note": "In a form that counts in the perfect crystal, the pushed Co atom lies 4.7 Å from the guest. So they're nearly two separate defects, which in our tests of CoSi2 gained nothing by parting further. In a form that counts on the faces, the pushed Co atom lies 4.7 Å from the guest. So they're nearly two separate defects, which may gain more by parting further than was allowed. The clean CoSi2 parts more easily within itself, so this isn't where the joint would break, and its own atoms may also gain by staying on the other face.", "r²SCAN": -0.09, "PBEsol": -0.04, "RPBE": 0.1}, {"member": "C as an interstitial", "note": "In a form that counts in the perfect crystal, the pushed Co atom lies 4.7 Å from the guest. So they're nearly two separate defects, which in our tests of CoSi2 gained nothing by parting further. In a form that counts on the faces, the pushed Co atom lies 4.8 Å from the guest. So they're nearly two separate defects, which may gain more by parting further than was allowed. The clean CoSi2 parts more easily within itself, so this isn't where the joint would break, and its own atoms may also gain by staying on the other face.", "r²SCAN": 1.71, "PBEsol": 1.71, "RPBE": 1.78}, {"member": "N as an interstitial", "note": "The clean CoSi2 parts more easily within itself, so this isn't where the joint would break, and its own atoms may also gain by staying on the other face.", "r²SCAN": 2.05, "PBEsol": 1.94, "RPBE": 1.86}, {"member": "O as an interstitial", "note": "The clean CoSi2 parts more easily within itself, so this isn't where the joint would break, and its own atoms may also gain by staying on the other face.", "r²SCAN": 1.29, "PBEsol": 1.24, "RPBE": 0.9}], "agreement": {"margin": 0.05, "all methods": {"on_each_member's_sign": {"agree": 4, "disagree": 1}, "on_each_pair's_order": {"agree": 10, "disagree": 0}}, "PBEsol against r²SCAN": {"on_each_member's_sign": {"agree": 4, "disagree": 0, "too_close_to_tell": 1}, "on_each_pair's_order": {"agree": 10, "disagree": 0}, "mean_difference": -0.016, "mean_absolute_difference_as_percent_of_the_mean_size": 4.5, "mean_absolute_difference_in_changes_between_members_as_percent_of_their_mean_size": 6.4}, "RPBE against r²SCAN": {"on_each_member's_sign": {"agree": 4, "disagree": 1}, "on_each_pair's_order": {"agree": 10, "disagree": 0}, "mean_difference": -0.056, "mean_absolute_difference_as_percent_of_the_mean_size": 16.6, "mean_absolute_difference_in_changes_between_members_as_percent_of_their_mean_size": 22.8}}}, {"quantity": "change in the ideal work of separation, in eV for each guest, when the interface is parted into two free faces, with the guest on the face of the other material", "methods_and_checks": ["r²SCAN relaxations, from a learned potential's search, with the other methods as single points on those structures, scaled to their own lattices. They're at 0 K, with one guest in a small periodic cell. A guest is kept to its named sort of site, in the bulk too, though it may prefer another. In our tests on 6 cases at interfaces, twice the area moved the lowest segregation energy by 0.04 eV on average (8% of the mean size, and at most 0.11 eV), and the change in the work of separation by 0.07 eV on average (8% of the mean size, and at most 0.18 eV). Harder searches on other potentials found a form over 0.05 eV lower, in the bulk or at the interface, in none of 20 random cases, and on the faces in 4 of 20. None of those tests had a compound wire or SiO2. An added guest in a conducting compound has many forms. This sort missed its lab check, of the sign of a guest's effect on adhesion. With the guest in the lowest form that counted on either face, r²SCAN (in some cases r²SCAN+rVV10) had the right sign in 12 of 13 cases where it lowers a measured adhesion, and in 6 of 11 where it raises one (3 of 11 before we found values on oxides' faces unsound, and stopped counting them). With the guest kept on the wire's face those were 9 of 13 and 9 of 11. Most of the measurements are loose, and a bare face can be far more reactive than a real one."], "members": [{"member": "H as an interstitial", "note": "In its lowest form at the interface the guest has slipped into or just under the first layer of the Ta, and deeper places there may be lower still. The clean CoSi2 parts more easily within itself, so this isn't where the joint would break, and its own atoms may also gain by staying on the other face.", "r²SCAN": -0.75, "PBEsol": -0.65, "RPBE": -0.71}, {"member": "B as an interstitial", "note": "In a form that counts in the perfect crystal, the pushed Co atom lies 4.7 Å from the guest. So they're nearly two separate defects, which in our tests of CoSi2 gained nothing by parting further. In a form that counts on the faces, the pushed Co atom lies 4.7 Å from the guest. So they're nearly two separate defects, which may gain more by parting further than was allowed. The clean CoSi2 parts more easily within itself, so this isn't where the joint would break, and its own atoms may also gain by staying on the other face.", "r²SCAN": -0.25, "PBEsol": 0.06, "RPBE": -0.21}, {"member": "C as an interstitial", "note": "In a form that counts in the perfect crystal, the pushed Co atom lies 4.7 Å from the guest. So they're nearly two separate defects, which in our tests of CoSi2 gained nothing by parting further. In a form that counts on the faces, the pushed Co atom lies 4.8 Å from the guest. So they're nearly two separate defects, which may gain more by parting further than was allowed. The clean CoSi2 parts more easily within itself, so this isn't where the joint would break, and its own atoms may also gain by staying on the other face.", "r²SCAN": -0.75, "PBEsol": -0.45, "RPBE": -0.68}, {"member": "N as an interstitial", "note": "The clean CoSi2 parts more easily within itself, so this isn't where the joint would break, and its own atoms may also gain by staying on the other face.", "r²SCAN": -1.04, "PBEsol": -0.8, "RPBE": -0.96}, {"member": "O as an interstitial", "note": "The clean CoSi2 parts more easily within itself, so this isn't where the joint would break, and its own atoms may also gain by staying on the other face.", "r²SCAN": -1.51, "PBEsol": -1.33, "RPBE": -1.6}], "agreement": {"margin": 0.05, "all methods": {"on_each_member's_sign": {"agree": 4, "disagree": 1}, "on_each_pair's_order": {"agree": 9, "disagree": 0, "too_close_to_tell": 1}}, "PBEsol against r²SCAN": {"on_each_member's_sign": {"agree": 4, "disagree": 1}, "on_each_pair's_order": {"agree": 9, "disagree": 0, "too_close_to_tell": 1}, "mean_difference": 0.226, "mean_absolute_difference_as_percent_of_the_mean_size": 26.3, "mean_absolute_difference_in_changes_between_members_as_percent_of_their_mean_size": 19.2}, "RPBE against r²SCAN": {"on_each_member's_sign": {"agree": 5, "disagree": 0}, "on_each_pair's_order": {"agree": 9, "disagree": 0, "too_close_to_tell": 1}, "mean_difference": 0.028, "mean_absolute_difference_as_percent_of_the_mean_size": 7.4, "mean_absolute_difference_in_changes_between_members_as_percent_of_their_mean_size": 13.2}}}]}